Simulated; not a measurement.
{"formula": "BeV2O6", "space_group": "C2/c", "property": "Bader charges", "method": {"name": "r²SCAN, with Bader's analysis of the density", "program": "our DFT code", "known_error": "In our tests on over 100 crystals, our DFT code's and VASP's mean charges of an element differed by 0.01 e in the median, and by about 0.3 e at most, in perchlorates, where our DFT code's match a calculation with all the electrons."}, "notes": ["A Bader charge is not an oxidation state: in a salt it's usually smaller, and in an alloy it also counts how the atoms share the space.", "Our own script averages the atoms' charges, and gives any maximum of the density on a bond between two like atoms of a non-metal or metalloid to those atoms.", "The remaining notes are on the crystal's structure and ground state.", "In our tests on thirteen oxides of pentavalent V, the gap in r²SCAN was from 13% narrower than the measured one to 30% wider, and more often wider."], "values": {"mean_charges_e": {"Be": 1.77, "V": 2.31, "O": -1.07}, "mean_basin_volumes_Å3": {"Be": 1.4, "V": 7.8, "O": 19.4}}, "structure": {"cell": {"a": 10.426, "b": 11.14, "c": 5.434, "beta": 120.9}, "sites": [["Be", "4e", 0, 0.2312, 0.25], ["V", "8f", 0.2376, 0.4142, 0.7234], ["O", "8f", 0.096, 0.1451, 0.1639], ["O", "8f", 0.1075, 0.3162, 0.5202], ["O", "8f", 0.2168, 0.4575, 1.0164]], "relaxed_in": "r²SCAN", "starting_structure": "a calculated one from the Alexandria database"}, "ground_state": {"method": "r²SCAN", "program": "our DFT code", "energy_above_hull_meV_per_atom": 6, "magnetic_order": "none"}, "run_times": {"this_property": ["Our DFT code, r²SCAN single point with Bader charges (18 atoms, 168 k-points): 11 s on 16 vCPUs (AMD EPYC)."]}}